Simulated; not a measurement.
{"formula": "Y2MgPt2", "space_group": "P4/mbm", "property": "Bader charges", "method": {"name": "r²SCAN, with Bader's analysis of the density", "program": "our DFT code", "known_error": "In our tests on over 100 crystals, our DFT code's and VASP's mean charges of an element differed by 0.01 e in the median, and by about 0.3 e at most, in perchlorates, where our DFT code's match a calculation with all the electrons."}, "notes": ["A Bader charge is not an oxidation state: in a salt it's usually smaller, and in an alloy it also counts how the atoms share the space.", "Our own script averages the atoms' charges, and gives any maximum of the density on a bond between two like atoms of a non-metal or metalloid to those atoms.", "Electrons between the atoms, as in an electride, count as an atom's unless the density has a maximum there.", "The values leave out spin–orbit coupling."], "values": {"mean_charges_e": {"Y": 1.71, "Mg": 1.18, "Pt": -2.3}, "mean_basin_volumes_Å3": {"Y": 15.5, "Mg": 11.2, "Pt": 34.1}}, "structure": {"cell": {"a": 7.606, "c": 3.812}, "sites": [["Y", "4g", 0.1648, 0.6648, 0], ["Mg", "2b", 0, 0, 0.5], ["Pt", "4h", 0.363, 0.863, 0.5]], "relaxed_in": "r²SCAN", "starting_structure": "a calculated one from the Open Quantum Materials Database"}, "ground_state": {"method": "r²SCAN", "program": "our DFT code", "energy_above_hull_meV_per_atom": 42, "magnetic_order": "none"}, "run_times": {"this_property": ["Our DFT code, r²SCAN single point with Bader charges (10 atoms, 400 k-points): 27 s on 4 vCPUs (AMD EPYC)."]}}